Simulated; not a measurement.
{"formula": "C4H8AgNO3S2", "space_group": "P2_1/c", "property": "electric field gradients and quadrupole couplings", "method": {"name": "r²SCAN+rVV10", "program": "dft", "known_error": "In our tests on 74 crystals, 83 quadrupole couplings of various elements lay typically 10% from the measured ones, and within 25% four times in five, though small ones can be far off."}, "notes": ["The gradients are for atoms at rest. Vzz is the tensor's principal value of largest size. A coupling is the size of eQVzz/h, for the isotope's tabulated quadrupole moment Q (Stone, IAEA, INDC(NDS)-0833, 2021). A site's number counts its element's sites in the structure's order.", "Our tests had no ²H, and no ¹⁴N in a molecule. Where water or a CH₃, NH₃ or NH₄ group turns, a measured coupling is an average, and can be far smaller.", "The remaining notes are on the crystal's structure and ground state.", "r²SCAN+rVV10 puts Cu's and Ag's filled d levels too high, so such a compound's gap is typically 0.6 to 1.1 eV too narrow, and can close."], "caution": "Some of these results are doubtful; see the notes after them.", "values": {"sites": {"Ag": {"Vzz_1e21_V_per_m2": -15.4, "asymmetry": 0.12}, "C1": {"Vzz_1e21_V_per_m2": 2.88, "asymmetry": 0.18}, "C2": {"Vzz_1e21_V_per_m2": -1.01, "asymmetry": 0.4}, "C3": {"Vzz_1e21_V_per_m2": -2.86, "asymmetry": 0.99}, "C4": {"Vzz_1e21_V_per_m2": 2.97, "asymmetry": 0.23}, "O1": {"Vzz_1e21_V_per_m2": 21.4, "asymmetry": 0.9, "isotope": "17O", "quadrupole_coupling_size_MHz": 13.2, "highest_NQR_line_MHz": 3.56}, "O2": {"Vzz_1e21_V_per_m2": 21.8, "asymmetry": 0.73, "isotope": "17O", "quadrupole_coupling_size_MHz": 13.5, "highest_NQR_line_MHz": 3.72}, "O3": {"Vzz_1e21_V_per_m2": 21.2, "asymmetry": 0.93, "isotope": "17O", "quadrupole_coupling_size_MHz": 13.1, "highest_NQR_line_MHz": 3.51}, "N": {"Vzz_1e21_V_per_m2": 0.47, "asymmetry": 0.71, "Vzz_axis": "towards a neighbouring O", "isotope": "14N", "quadrupole_coupling_size_MHz": 0.234, "highest_NQR_line_MHz": 0.217}, "H1": {"Vzz_1e21_V_per_m2": 2.69, "asymmetry": 0.03, "isotope": "2H", "quadrupole_coupling_size_MHz": 0.186, "highest_NQR_line_MHz": 0.141}, "H2": {"Vzz_1e21_V_per_m2": 2.65, "asymmetry": 0.02, "isotope": "2H", "quadrupole_coupling_size_MHz": 0.183, "highest_NQR_line_MHz": 0.139}, "H3": {"Vzz_1e21_V_per_m2": 2.75, "asymmetry": 0.04, "isotope": "2H", "quadrupole_coupling_size_MHz": 0.19, "highest_NQR_line_MHz": 0.145}, "H4": {"Vzz_1e21_V_per_m2": 2.7, "asymmetry": 0.05, "isotope": "2H", "quadrupole_coupling_size_MHz": 0.187, "highest_NQR_line_MHz": 0.142}, "H5": {"Vzz_1e21_V_per_m2": 2.68, "asymmetry": 0.01, "isotope": "2H", "quadrupole_coupling_size_MHz": 0.185, "highest_NQR_line_MHz": 0.139}, "H6": {"Vzz_1e21_V_per_m2": 2.53, "asymmetry": 0.01, "isotope": "2H", "quadrupole_coupling_size_MHz": 0.175, "highest_NQR_line_MHz": 0.131}, "H7": {"Vzz_1e21_V_per_m2": 2.68, "asymmetry": 0.02, "isotope": "2H", "quadrupole_coupling_size_MHz": 0.185, "highest_NQR_line_MHz": 0.14}, "H8": {"Vzz_1e21_V_per_m2": 2.77, "asymmetry": 0.04, "isotope": "2H", "quadrupole_coupling_size_MHz": 0.191, "highest_NQR_line_MHz": 0.145}, "S1": {"Vzz_1e21_V_per_m2": -20.2, "asymmetry": 0.63, "isotope": "33S", "quadrupole_coupling_size_MHz": 33.9, "highest_NQR_line_MHz": 18.1}, "S2": {"Vzz_1e21_V_per_m2": -20.3, "asymmetry": 0.62, "isotope": "33S", "quadrupole_coupling_size_MHz": 34.1, "highest_NQR_line_MHz": 18.1}}}, "structure": {"cell": {"a": 6.729, "b": 7.774, "c": 17.143, "beta": 113.03}, "sites": [["Ag", "4e", 0.2166, 0.0128, 0.0027], ["C", "4e", 0.0162, 0.1716, 0.3552], ["C", "4e", 0.1448, 0.6327, 0.1053], ["C", "4e", 0.1774, 0.5093, 0.6985], ["C", "4e", 0.3655, 0.7112, 0.1537], ["O", "4e", 0.1857, 0.7168, 0.8738], ["O", "4e", 0.4678, 0.7168, 0.4867], ["O", "4e", 0.4916, 0.1643, 0.6209], ["N", "4e", 0.3864, 0.7201, 0.9124], ["H", "4e", 0.0457, 0.6286, 0.2108], ["H", "4e", 0.0822, 0.6746, 0.0389], ["H", "4e", 0.1702, 0.108, 0.3897], ["H", "4e", 0.1544, 0.1298, 0.1963], ["H", "4e", 0.1655, 0.493, 0.1059], ["H", "4e", 0.2443, 0.556, 0.7639], ["H", "4e", 0.428, 0.6729, 0.2204], ["H", "4e", 0.4795, 0.6721, 0.1263], ["S", "4e", 0.0861, 0.1027, 0.8552], ["S", "4e", 0.3714, 0.5553, 0.6529]], "relaxed_in": "r²SCAN+rVV10", "starting_structure": "a measured one from the Crystallography Open Database"}, "ground_state": {"method": "r²SCAN+rVV10", "program": "dft", "energy_above_hull_meV_per_atom": 391, "magnetic_order": "none"}, "notes_on_the_results": {"notes": ["By Löwdin's projections, N's p orbital along the axis of Vzz holds 0.98 electrons, and the two across it 1.07 each on average. These counts move charge from anions to cations, so they compare only between sites with like neighbours, and to about 0.03 electron. In our tests an imbalance of under 0.2 electron followed the gradient poorly.", "Where the asymmetry is near 1, Vzz's sign and axis say little."]}, "run_times": {"this_property": ["r²SCAN+rVV10 single point with electric field gradients (76 atoms, 48 k-points): 31 s on 16 vCPUs (AMD EPYC).", "r²SCAN+rVV10 single point (76 atoms, 48 k-points): 73 s on 16 vCPUs (AMD EPYC).", "Together these used 28 vCPU-minutes."]}}